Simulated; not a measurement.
{"formula": "C13H15NO4S", "space_group": "P2_1", "property": "refractive index and optical absorption", "method": {"name": "r²SCAN+rVV10 by independent particles, moved to HSE06's gap, without excitons, local fields, phonons or spin–orbit coupling", "program": "dft", "known_error": "In our tests on three crystals of molecules or rare-gas atoms the refractive index was 6 to 9% too high, partly because their relaxed cells are denser than the measured ones."}, "notes": ["Local fields, which are strong in a molecule or a molecular ion, would lower the index most along its bonds, and can halve the birefringence, though they hardly changed a carbonate's.", "The onsets rest on HSE06's gap, which is too narrow in such crystals, and leave out excitons, which lower a real edge and so take back much of that error, or reverse it. In our two tests, that gap lay 0.3 and 0.4 eV above the measured edge of absorption.", "Coordinates of k are in the reciprocal axes of the conventional cell.", "The remaining notes are on the crystal's structure and ground state.", "In a crystal of molecules, the gap in r²SCAN+rVV10 was typically 35 to 45% narrower than by G₀W₀ in our tests."], "structure": {"cell": {"a": 10.844, "b": 5.072, "c": 11.662, "beta": 99.99}, "sites": [["C", "2a", 0.0359, 0, 0.2805], ["C", "2a", 0.0526, 0.881, 0.3902], ["C", "2a", 0.0752, 0.4397, 0.8119], ["C", "2a", 0.1198, 0.1903, 0.2563], ["C", "2a", 0.1318, 0.1618, 0.8091], ["C", "2a", 0.1533, 0.9557, 0.474], ["C", "2a", 0.1581, 0.0357, 0.9294], ["C", "2a", 0.2206, 0.2659, 0.3416], ["C", "2a", 0.2375, 0.1487, 0.4515], ["C", "2a", 0.2701, 0.4679, 0.7569], ["C", "2a", 0.318, 0.9064, 0.0873], ["C", "2a", 0.3966, 0.5447, 0.3952], ["C", "2a", 0.4014, 0.6802, 0.0666], ["H", "2a", 0.0118, 0.2325, 0.589], ["H", "2a", 0.0555, 0.4919, 0.8973], ["H", "2a", 0.0666, 0.0305, 0.7549], ["H", "2a", 0.1076, 0.2829, 0.1712], ["H", "2a", 0.1678, 0.8611, 0.5588], ["H", "2a", 0.2351, 0.8418, 0.1205], ["H", "2a", 0.3032, 0.0659, 0.7462], ["H", "2a", 0.3146, 0.2053, 0.5191], ["H", "2a", 0.3494, 0.5335, 0.009], ["H", "2a", 0.368, 0.0541, 0.1454], ["H", "2a", 0.3607, 0.6257, 0.4697], ["H", "2a", 0.4377, 0.5839, 0.1493], ["H", "2a", 0.4436, 0.6985, 0.3538], ["H", "2a", 0.4629, 0.3857, 0.4248], ["H", "2a", 0.4806, 0.7481, 0.0283], ["O", "2a", 0.0743, 0.9427, 0.9728], ["O", "2a", 0.1801, 0.6111, 0.7922], ["O", "2a", 0.2782, 0.0436, 0.9767], ["O", "2a", 0.2968, 0.4524, 0.3088], ["N", "2a", 0.2421, 0.2121, 0.7583], ["S", "2a", 0.3936, 0.6141, 0.718]], "relaxed_in": "r²SCAN+rVV10", "starting_structure": "a measured one from the Crystallography Open Database"}, "values": {"refractive_index_at_long_wavelengths": 1.73, "electronic_permittivity": 2.99, "refractive_index_at_589_nm": 1.77, "refractive_index_at_589_nm_by_polarisation": {"nearly perpendicular to the ab plane": 1.73, "along b": 1.74, "at 5° from a": 1.84}, "birefringence_at_long_wavelengths": 0.098, "birefringence_at_589_nm": 0.11, "abbe_number": 27, "onset_of_direct_absorption_at_1_per_μm_eV": 4.52, "onset_above_band_gap_eV": 0.08, "onset_of_direct_absorption_at_10_per_μm_eV": 4.77, "direct_absorption_at_589_nm_per_μm": 0, "efficiency_of_an_ideal_solar_cell_0.5_μm_thick_by_direct_absorption_percent": 0.0}, "ground_state": {"method": "r²SCAN+rVV10", "program": "dft", "energy_above_hull_meV_per_atom": 208, "magnetic_order": "none"}, "notes_on_the_results": {"notes": ["Every transition is moved up by 0.84 eV, which makes the least direct gap 4.52 eV, as in HSE06. The band gap in HSE06 is 4.44 eV, and without phonons nothing is absorbed between the two.", "The transition across r²SCAN+rVV10's least direct gap, at the zone-boundary point k = (0.5, 0, −0.5), is weak: its Kane energy 2|p|²/m is 0.52 eV, as a mean over polarisations. The first transition at that point whose mean Kane energy is 1 eV or more lies 0.92 eV higher.", "Some polarisation reaches 1 per μm at 4.52 eV, and at 4.67 eV all of them do, a spread of 0.15 eV. The first polarisation lies at 40° from a and the last along b, 90° apart.", "Up to 12 eV, the mean ε₂, smoothed by 0.1 eV, has peaks of 3.8 at 5.6 eV, 1.6 at 6.5 eV and 1.7 at 7.6 eV."]}, "run_times": {"this_property": ["HSE06 single point with band energies (68 atoms, 12 k-points, bands at 7 k-points): 62 s on 16 vCPUs (Intel Xeon).", "r²SCAN+rVV10 single point with independent-particle optics (68 atoms, 30 k-points, 260 bands, k·p interpolation between the k-points): 2.7 min on 16 vCPUs (Intel Xeon).", "r²SCAN+rVV10 single point with independent-particle optics (68 atoms, 30 k-points, 1 k-point for the optics, 100 empty bands): 83 s on 16 vCPUs (Intel Xeon).", "Together these used 82 vCPU-minutes."]}}